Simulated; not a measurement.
{"formula": "RhPd2Pt6", "space_group": "C2/m", "property": "Bader charges", "method": {"name": "r²SCAN, with Bader's analysis of the density", "program": "our DFT code", "known_error": "In our tests on over 100 crystals, our DFT code's and VASP's mean charges of an element differed by 0.01 e in the median, and by about 0.3 e at most, in perchlorates, where our DFT code's match a calculation with all the electrons."}, "notes": ["A Bader charge is not an oxidation state: in a salt it's usually smaller, and in an alloy it also counts how the atoms share the space.", "Our own script averages the atoms' charges, and gives any maximum of the density on a bond between two like atoms of a non-metal or metalloid to those atoms.", "Electrons between the atoms, as in an electride, count as an atom's unless the density has a maximum there.", "The values leave out spin–orbit coupling.", "The remaining notes are on the crystal's structure and ground state.", "The magnetic orders were compared without spin–orbit coupling, which is strong on Rh, and can change which is lowest.", "r²SCAN can give a metal moments that are too large, or that the real one lacks, and can choose the wrong order."], "structure": {"cell": {"a": 14.381, "b": 2.769, "c": 8.328, "beta": 124.9}, "sites": [["Rh", "2a", 0, 0, 0], ["Pd", "4i", 0.3346, 0, 1], ["Pt", "4i", 0.0012, 0, 0.6705], ["Pt", "4i", 0.3329, 0, 0.3323], ["Pt", "4i", 0.3358, 0, 0.6722]], "relaxed_in": "r²SCAN", "starting_structure": "a calculated one from the Alexandria database"}, "values": {"mean_charges_e": {"Rh": 0.25, "Pd": 0.09, "Pt": -0.07}, "mean_basin_volumes_Å3": {"Rh": 13.9, "Pd": 14.1, "Pt": 15.7}}, "ground_state": {"method": "r²SCAN", "program": "our DFT code", "energy_above_hull_meV_per_atom": 21, "magnetic_order": "ferromagnetic"}, "run_times": {"this_property": ["Our DFT code, r²SCAN single point with Bader charges (9 atoms, 1,200 k-points, spin-polarised): 75 s on 16 vCPUs (AMD EPYC)."]}}